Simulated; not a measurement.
{"formula": "BaZnOS", "space_group": "Cmcm", "property": "relaxed structure and ground state", "method": {"name": "rev-vdW-DF2", "program": "VASP 6.6.1", "in_general": "The crystal is relaxed with density functional theory in VASP, a plane-wave PAW code, using rev-vdW-DF2, a nonlocal van der Waals functional, with spin. DFT starts from a learned potential's guess (PET-MAD or PET-OMat) where that lies near the starting structure, and from the starting structure too where the guess goes far. A few collinear magnetic orders are tried wherever a moment survives, and the relaxation keeps the starting symmetry unless such an order lowers it. All this is at 0 K, for perfectly ordered crystals, without zero-point energy, spin–orbit coupling or a Hubbard U. VASP gives the energies, forces and stresses, and our own optimiser moves the atoms and the cell, with the stress corrected for the finite cutoff."}, "structure": {"cell": {"a": 3.94, "b": 12.891, "c": 6.097}, "sites": [["Ba", "4c", 0, 0.3938, 0.25], ["Zn", "4c", 0, 0.0997, 0.25], ["O", "4a", 0, 0, 0], ["S", "4c", 0, 0.6955, 0.25]], "relaxed_in": "rev-vdW-DF2", "starting_structure": "a measured one from the Crystallography Open Database", "before_relaxation": {"space_group": "Cmcm", "cell": {"a": 3.962, "b": 12.854, "c": 6.117}, "sites": [["Ba", "4c", 0, 0.3921, 0.25], ["Zn", "4c", 0, 0.0978, 0.25], ["O", "4a", 0, 0, 0], ["S", "4c", 0, 0.6939, 0.25]]}}, "values": {"volume_Å3_per_atom": 19.36, "density_g_per_cm3": 5.38, "formation_energy_eV_per_atom": -1.946, "band_gap_eV": 2.29, "least_direct_gap_eV": 2.32, "magnetic_order": "none"}, "measured": ["Measured at 240 K: a = 3.962 Å, b = 12.854 Å and c = 6.117 Å (Broadley et al., Inorganic Chemistry, 2005; COD 4310117). The relaxed volume is 0.6% smaller. In the measured cell, the relaxed fractional coordinates put every atom within 0.03 Å of its measured place."], "notes_on_the_results": {"notes": ["Relaxed BaZnOS: space group Cmcm, 8 atoms in the primitive cell, 19.36 Å³ per atom, 5.38 g/cm³", "Neighbours: Ba has 4 O at 2.84 Å and 4 S (2 at 3.23 and 2 at 3.26 Å) [1 more S at 3.89 Å]. Zn has 2 O at 1.99 Å (100° apart) and 2 S at 2.33 Å [ZnO₂S₂ tetrahedron, angles 100 to 116°]. O has 2 Zn at 1.99 Å (180° apart) and 4 Ba at 2.84 Å. S has 2 Zn at 2.33 Å (116° apart) and 4 Ba (2 at 3.23 and 2 at 3.26 Å). The shortest Ba–Zn distance is 3.31 Å, Ba–Ba 3.94 Å and Zn–Zn 3.94 Å.", "Formation energy: −1.946 eV per atom, from bcc Ba (space group Im-3m), hcp Zn (space group P6_3/mmc), O₂ molecules and orthorhombic S₈ (space group Fddd).", "Magnetism: no moments survive from a start with parallel spins.", "Band gap (rev-vdW-DF2): 2.29 eV, indirect, from Γ to the zone-boundary point k = (0, 1, 0). The least direct gap is 2.32 eV, at Γ. Here k is in the reciprocal axes of the conventional cell."]}, "run_times": {"this_calculation": ["VASP, rev-vdW-DF2 single point, 2 runs (8 atoms): 46 s (36 k-points, spin-polarised, light settings) and 55 s (144 k-points) on 16 vCPUs (AMD EPYC).", "The learned potential PET-OMat, finite-difference Hessian to precondition DFT's relaxation (8 atoms): 11 s on 4 vCPUs (AMD EPYC).", "VASP, rev-vdW-DF2 relaxation (8 atoms, 36 k-points, 3 steps): 73 s on 16 vCPUs (AMD EPYC).", "VASP, rev-vdW-DF2 single point with band energies (8 atoms, 60 k-points, bands at 91 k-points): 78 s on 16 vCPUs (AMD EPYC).", "Together these used 68 vCPU-minutes."]}}